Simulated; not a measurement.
{"formula": "HfZrCuZn", "space_group": "F-43m", "property": "orbital make-up of the electronic states", "method": {"name": "r²SCAN, with Löwdin's projections of the states", "program": "our DFT code", "known_error": "In our tests on 61 crystals, our DFT code and VASP agreed within 0.05 eV on a centre and 1 point on a share nine times in ten, but another choice of orbitals often changes a share by 10 to 60% of itself, and typically moves a centre by 0.1 eV, or by 0.3 for an early metal's d and 0.7 for a metal's p."}, "notes": ["Our DFT code projects the states on free atoms' orbitals, made orthogonal by Löwdin's method, and our own script averages over energy, so counts and shares are approximate.", "A shell's centre is the mean energy of the middle 80% of its filled states, over all its element's atoms, and its marks are the means around their 10% and 90% points. Its count includes its share of the bonds, so a formally empty shell has one too.", "In our tests against measurement (in arXiv:1505.05245 and arXiv:2007.11150), r²SCAN put the d states of Zn and Cd 1.6 to 3.2 eV too high.", "Energies are from the Fermi level, and states are counted down to −12 eV, or −17 for Hf 5d, Zr 4d and Zn 3d. A shell may have gaps between its marks, so its centre is a mean and needn't be a level. Weight in a distant band can pull a mark far out, and the centre too.", "Densities of states are of both spins, and are converged to about 5%, except beside narrow peaks and in dips. Those at the Fermi level are averaged over about 0.1 eV, so beside a steep edge they take in its tail.", "The rest of the states lies in shells that aren't named, such as most elements' outer s, or in no orbital, as between the atoms. Most metals' empty p shells aren't projected on, so their neighbours' counts and shares take in part of that weight.", "These states are calculated without spin–orbit coupling, which would split Hf 5d."], "caution": "The crystal's structure or ground state is in some doubt; see the notes after the results.", "structure": {"cell": {"a": 6.555}, "sites": [["Hf", "4a", 0, 0, 0], ["Zr", "4b", 0.5, 0.5, 0.5], ["Cu", "4c", 0.25, 0.25, 0.25], ["Zn", "4d", 0.75, 0.75, 0.75]], "relaxed_in": "r²SCAN", "starting_structure": "a calculated one from the Alexandria database"}, "values": {"filled_shells": {"Hf 5d": {"electrons_per_atom": 3.3, "centre_eV": -1.89, "lower_mark_eV": -4.8, "upper_mark_eV": -0.2}, "Zr 4d": {"electrons_per_atom": 3.4, "centre_eV": -1.82, "lower_mark_eV": -4.7, "upper_mark_eV": -0.2}, "Cu 3d": {"electrons_per_atom": 9.6, "centre_eV": -3.19, "lower_mark_eV": -3.6, "upper_mark_eV": -2.2}, "Zn 3d": {"electrons_per_atom": 9.9, "centre_eV": -7.32, "lower_mark_eV": -7.4, "upper_mark_eV": -7.3}}, "states_at_the_fermi_level_per_eV_per_atom": 0.8, "mean_states_per_eV_per_atom_in_ranges_from_the_fermi_level": {"−1.5 to 0 eV": 0.81, "−0.3 to 0 eV": 1.17, "0 to 0.3 eV": 0.73, "0 to 1.5 eV": 0.63}, "shares_at_the_fermi_level_percent": {"Hf 5d": 39, "Zr 4d": 34, "Cu 3d": 6, "Zn 3d": 1, "the rest": 21}, "states_at_the_fermi_level_per_eV_per_atom_of_its_element": {"Hf 5d": 1.23, "Zr 4d": 1.08, "Cu 3d": 0.19, "Zn 3d": 0.018}}, "ground_state": {"method": "r²SCAN", "program": "our DFT code", "energy_above_hull_meV_per_atom": 89, "magnetic_order": "antiferromagnetic", "kind_of_order_is_decided_in_this_method": false}, "notes_on_the_results": {"notes": ["Within 1.5 eV of the Fermi level the density of states, per eV and atom and averaged over about 0.1 eV, is highest (1.28) at −0.25 eV. It stays above half of that from −0.72 to +0.23 eV. Within 1.5 eV of the Fermi level it is lowest (0.14) at +0.50 eV.", "The remaining notes are on the crystal's structure and ground state.", "The magnetic order is undecided, since the lowest states are too close to rank with confidence. DFT often gives a metal weak moments that the real one lacks, so this one's may not be real.", "In its magnetic order, a distortion strains the crystal by up to 0.7%, which is averaged out in the structure that is given."]}, "run_times": {"this_property": ["Our DFT code, r²SCAN single point with density of states, 2 runs (8 atoms, 384 k-points, 1,960-point k-mesh for the density of states, spin-polarised): 60 to 94 s each on 16 vCPUs (Intel Xeon)."]}}